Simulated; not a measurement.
{"formula": "NiRh4Al5", "space_group": "P4/mmm", "property": "orbital make-up of the electronic states", "method": {"name": "r²SCAN, with Löwdin's projections of the states", "program": "our DFT code", "known_error": "In our tests on 61 crystals, our DFT code and VASP agreed within 0.05 eV on a centre and 1 point on a share nine times in ten, but another choice of orbitals often changes a share by 10 to 60% of itself, and typically moves a centre by 0.1 eV, or by 0.3 for an early metal's d and 0.7 for a metal's p."}, "notes": ["Our DFT code projects the states on free atoms' orbitals, made orthogonal by Löwdin's method, and our own script averages over energy, so counts and shares are approximate.", "A shell's centre is the mean energy of the middle 80% of its filled states, over all its element's atoms, and its marks are the means around their 10% and 90% points. Its count includes its share of the bonds, so a formally empty shell has one too.", "Energies are from the Fermi level, and states are counted down to −12 eV, or −17 for Al 3p. A shell may have gaps between its marks, so its centre is a mean and needn't be a level. Weight in a distant band can pull a mark far out, and the centre too.", "Densities of states are of both spins, and are converged to about 5%, except beside narrow peaks and in dips. Those at the Fermi level are averaged over about 0.1 eV, so beside a steep edge they take in its tail.", "The rest of the states lies in shells that aren't named, such as most elements' outer s, or in no orbital, as between the atoms. Most metals' empty p shells aren't projected on, so their neighbours' counts and shares take in part of that weight."], "values": {"filled_shells": {"Ni 3d": {"electrons_per_atom": 8.9, "centre_eV": -2.51, "lower_mark_eV": -4.2, "upper_mark_eV": -1.3}, "Rh 4d": {"electrons_per_atom": 8.5, "centre_eV": -3.59, "lower_mark_eV": -6.0, "upper_mark_eV": -1.9}, "Al 3p": {"electrons_per_atom": 2.1, "centre_eV": -4.8, "lower_mark_eV": -8.3, "upper_mark_eV": -1.7}}, "states_at_the_fermi_level_per_eV_per_atom": 0.33, "mean_states_per_eV_per_atom_in_ranges_from_the_fermi_level": {"−1.5 to 0 eV": 0.24, "−0.3 to 0 eV": 0.25, "0 to 0.3 eV": 0.42, "0 to 1.5 eV": 0.38}, "shares_at_the_fermi_level_percent": {"Rh 4d": 45, "Al 3p": 27, "Ni 3d": 20, "the rest": 9}, "states_at_the_fermi_level_per_eV_per_atom_of_its_element": {"Ni 3d": 0.66, "Rh 4d": 0.37, "Al 3p": 0.18}}, "structure": {"cell": {"a": 2.971, "c": 14.651}, "sites": [["Ni", "1a", 0, 0, 0], ["Rh", "2g", 0, 0, 0.1943], ["Rh", "2g", 0, 0, 0.3981], ["Al", "1d", 0.5, 0.5, 0.5], ["Al", "2h", 0.5, 0.5, 0.0925], ["Al", "2h", 0.5, 0.5, 0.2958]], "relaxed_in": "r²SCAN", "starting_structure": "a calculated one from the Alexandria database"}, "ground_state": {"method": "r²SCAN", "program": "our DFT code", "energy_above_hull_meV_per_atom": 11, "magnetic_order": "none"}, "notes_on_the_results": {"notes": ["Within 1.5 eV of the Fermi level the density of states, per eV and atom and averaged over about 0.1 eV, is highest (0.52) at +0.40 eV. It stays above half of that from −0.13 to +1.33 eV. Within 1.5 eV of the Fermi level it is lowest (0.21) at −0.70 eV."]}, "run_times": {"this_property": ["Our DFT code, r²SCAN single point with density of states (10 atoms, 432 k-points, 2,420-point k-mesh for the density of states): 14 s on 16 vCPUs (AMD EPYC)."]}}